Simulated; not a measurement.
{"formula": "PbBi6O4(PO4)4", "space_group": "P-1", "property": "elastic stiffness", "method": {"name": "r²SCAN, from the stresses under strains of about 1% with the atoms relaxed, at 0 K", "program": "dft", "known_error": "In our tests of r²SCAN on semiconductors and insulators without moments, the bulk modulus was typically 6% from the measured one (167 crystals), and the shear modulus 4%, mostly too high (57)."}, "notes": ["The constants are the independent ones, in Voigt's notation, with x along a and y in the plane of a and b.", "The first three moduli are a polycrystal's, as Hill's means of Reuss's and Voigt's bounds, and they give the sound speeds and the Debye temperature. The hydrostatic bulk modulus is a single crystal's, in the limit of zero pressure. The minimum conductivity is Cahill's estimate of what vibrations alone would carry in the same solid fully disordered, at high temperature, and isn't the crystal's.", "An elastically stable crystal can still have unstable vibrations.", "The values leave out spin–orbit coupling.", "The remaining notes are on the crystal's structure and ground state.", "With spin–orbit coupling a gap in r²SCAN is usually too narrow, so it needn't be nearer the real one than the gap without."], "values": {"bulk_modulus_GPa": 67.0, "shear_modulus_GPa": 37.4, "young_modulus_GPa": 94.6, "poisson_ratio": 0.26, "elastically_stable": true, "elastic_constants_GPa": {"C11": 149, "C12": 25.4, "C13": 49.5, "C22": 121, "C23": 44.5, "C33": 101, "C44": 49.4, "C55": 40.5, "C66": 28.5, "C14": 0.3, "C15": -21.6, "C16": -5.0, "C24": -2.9, "C25": 4.5, "C26": -4.8, "C34": -2.0, "C35": -2.6, "C36": 7.0, "C45": 6.3, "C46": 3.2, "C56": 6.6}, "density_g_per_cm3": 7.38, "hydrostatic_bulk_modulus_GPa": 66.3, "bulk_modulus_bounds_GPa": [66.3, 67.7], "shear_modulus_bounds_GPa": [34.4, 40.4], "universal_anisotropy_index": 0.89, "bulk_over_shear_modulus": 1.79, "young_moduli_along_x_y_z_GPa": [113, 97.2, 69.8], "linear_compressibilities_along_x_y_z_per_TPa": [4.26, 5.25, 5.57], "longitudinal_sound_speed_km_per_s": 3.98, "transverse_sound_speed_km_per_s": 2.25, "mean_sound_speed_km_per_s": 2.5, "debye_temperature_K": 311, "minimum_lattice_thermal_conductivity_W_per_m_K": 0.82}, "structure": {"cell": {"a": 6.999, "b": 7.636, "c": 9.217, "alpha": 107.31, "beta": 93.13, "gamma": 112}, "sites": [["Pb", "1a", 0, 0, 0], ["Bi", "2i", 0.1952, 0.6944, 0.6726], ["Bi", "2i", 0.3307, 0.124, 0.5088], ["Bi", "2i", 0.4378, 0.7904, 0.085], ["P", "2i", 0.0473, 0.2691, 0.7566], ["P", "2i", 0.3478, 0.4016, 0.259], ["O", "2i", 0.0458, 0.7874, 0.4157], ["O", "2i", 0.1258, 0.827, 0.1593], ["O", "2i", 0.1319, 0.2673, 0.2812], ["O", "2i", 0.1484, 0.5002, 0.8328], ["O", "2i", 0.2113, 0.178, 0.7589], ["O", "2i", 0.3266, 0.9043, 0.9], ["O", "2i", 0.3564, 0.332, 0.0857], ["O", "2i", 0.3778, 0.6232, 0.3164], ["O", "2i", 0.4437, 0.9697, 0.6339], ["O", "2i", 0.4805, 0.6219, 0.6455]], "relaxed_in": "r²SCAN", "starting_structure": "a measured one from the Crystallography Open Database"}, "ground_state": {"method": "r²SCAN", "program": "dft", "energy_above_hull_meV_per_atom": 0, "magnetic_order": "none"}, "notes_on_the_results": {"notes": ["The remaining notes are on the crystal's structure and ground state.", "Without spin–orbit coupling, a wide gap in r²SCAN of an oxide of Bi is typically within about 10% of the measured edge of absorption."]}, "run_times": {"this_property": ["r²SCAN relaxation in a fixed cell for the elastic constants, 13 runs (31 atoms, 60 k-points): from 45 s (3 steps) to 3.2 min (7 steps) on 16 vCPUs (Intel Xeon), summing to 24 min."]}}